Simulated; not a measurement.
{"title": "Ordered monolayers of R–OH (R = butyl) on bare monoclinic WO₃(001)", "method": "Plane-wave PAW DFT in VASP 6.6.1, at 0 K with no vibrations. rev-vdW-DF2 relaxed the structures, and r²SCAN+rVV10, optB88-vdW and BEEF-vdW are single points on those. The three vdW-DFs use VASP's recommended PAW datasets at 500 eV, and r²SCAN+rVV10 harder ones at 600 eV. The single points have real-space projectors, a dipole correction and on a metal a finer mesh of k-points than the relaxations. Smearing is Gaussian, of 0.15 eV on a metal and otherwise 0.03, and energies are extrapolated to none. At each density, rigid molecules with extended chains were packed from random starts, the learned potential PET-MAD-S with D3 relaxed and varied the best of those, and DFT relaxed the lowest few. The free molecule is the lowest of up to four conformers, with its chain extended. A second search on the potential began from the lowest arrangements of the heads and their protons that it had found with ethyl tails. Where a layer seemed to lie too high it had a further start, which was built from a like layer with another tail or on a like face, or came from a longer search on the potential.", "known_errors": "This kind of calculation missed our marks against measured monolayers, each of which was compared at its measured density, or else at the one with the lowest energy per molecule. For 33 layers the change of work function was off by 0.5 to 0.6 eV (69 to 87%, by the functional), mostly too negative, which is about as poor as guessing one value. Only 8 of those were measured from a clean face, and there rev-vdW-DF2 was off by 0.4 eV (56%). The tilts of 22 were off by 23° (109%), mostly too large. The thicknesses of 13 were off by 18%, and the densities of 18 by 19%, both mostly too small. The energies are unchecked. A second, harder search of 55 random layers found a packing over 0.1 eV lower for 3 of them, by up to 0.3 eV (16%). It moved their changes of work function, which depend strongly on the packing, by about 0.14 eV (12%) on average, and by up to 1.6 eV. Finer k-points moved 16 layers' energies by at most 0.02 eV (0.3% on average). The layer is a perfect crystal with at most three molecules in its cell, on a flat face. So small a cell can space the heads unevenly, which overstates a layer's crowding. A real layer has disordered chains, domains and pinholes, and may rebuild the face, as thiolates do on Cu, Ag and Au by binding adatoms. The search started from the stated form of the head, with acidic protons free to move, so another form may be lower. No barrier to forming the layer, or to its falling apart, was calculated. The energies leave out the entropy that a gas loses on binding, and any solvent, so they don't by themselves say which density forms. ", "face": {"name": "bare monoclinic WO₃(001)", "made": "The slab was cut from the bulk crystal, with 4 layers of octahedra, of which the lowest 2 are held. Half of the outer W keep their upright O. Its back is bare and relaxed. It keeps the lattice constants of r²SCAN+rVV10, and was relaxed again in each layer's own cell.", "caveat": "The crystal's relaxed lattice is up to 2.5% from the measured one (Acta Cryst. B 25, 1420), and the slab's W planes lie 3 to 4% further apart than in that relaxed crystal."}, "molecule": {"formula": "C₄H₁₀O", "smiles": "OCCCC", "R": "butyl"}, "equation": "R–OH → RO* + H*", "notation": "* marks what is on the face, and a negative energy is downhill from the clean face and the gas. The H* is on one of the face's anions. A tilt is from the face's normal, and the thickness runs from the clean face's highest atom to each molecule's highest, both other than H, and is averaged over the cell's molecules. The change of work function is that of the vacuum level over the face, against that under the slab. It leaves out band bending.", "layers": [{"molecules_per_nm²": 3.69, "area_per_molecule_Å²": 27.1, "molecules_in_the_cell": 2, "k_points": "2×2", "energy_of_the_equation_per_molecule_eV": {"rev-vdW-DF2": -1.51, "r²SCAN+rVV10": -1.59, "optB88-vdW": -1.72, "BEEF-vdW": -1.08}, "energy_per_area_in_rev-vdW-DF2_eV_per_nm²": -5.6, "change_of_work_function_eV": {"rev-vdW-DF2": -2.04, "r²SCAN+rVV10": -2.04, "optB88-vdW": -2.05, "BEEF-vdW": -2.02}, "tilt_of_each_tail_degrees": [43, 51], "thickness_Å": 3.4, "gauche_bonds_within_the_cell's_tails": 0, "each_molecule's_bonds_to_the_face_Å": ["O–W 2.27", "O–W 2.26"], "packings_relaxed_with_the_potential": 380, "DFT's_other_packings_above_it_eV_per_molecule": [0.06, 0.41], "doubts": ["Some of these results are doubtful; see the notes after them."], "notes_on_the_results": {"doubts": ["Protons moved as it relaxed. In each cell the molecules have given none to the face, where by the equation they give 2. The values are of the relaxed structure."]}}, {"molecules_per_nm²": 1.84, "area_per_molecule_Å²": 54.2, "molecules_in_the_cell": 1, "k_points": "2×2", "energy_of_the_equation_per_molecule_eV": {"rev-vdW-DF2": -1.45, "r²SCAN+rVV10": -1.56, "optB88-vdW": -1.63, "BEEF-vdW": -1.03}, "energy_per_area_in_rev-vdW-DF2_eV_per_nm²": -2.7, "change_of_work_function_eV": {"rev-vdW-DF2": -1.28, "r²SCAN+rVV10": -1.28, "optB88-vdW": -1.28, "BEEF-vdW": -1.26}, "tilt_of_each_tail_degrees": [61], "thickness_Å": 2.9, "gauche_bonds_within_the_cell's_tails": 0, "each_molecule's_bonds_to_the_face_Å": ["O–W 2.25"], "packings_relaxed_with_the_potential": 169, "DFT's_other_packings_above_it_eV_per_molecule": [0.01, 0.03, 0.04], "doubts": ["Some of these results are doubtful; see the notes after them."], "notes_on_the_results": {"doubts": ["Protons moved as it relaxed. In each cell the molecules have given none to the face, where by the equation they give 1. The values are of the relaxed structure."]}}], "between_the_densities": {"molecules_per_nm²_with_the_lowest_energy_per_molecule": {"rev-vdW-DF2": 3.69, "r²SCAN+rVV10": 3.69, "optB88-vdW": 3.69, "BEEF-vdW": 3.69}, "one_density_is_within_0.05_eV_of_the_lowest_in_every_method": true, "energy_of_each_added_molecule_eV": {"from 1.84 to 3.69 per nm²": {"rev-vdW-DF2": -1.6, "r²SCAN+rVV10": -1.6, "optB88-vdW": -1.8, "BEEF-vdW": -1.1}}, "note": "An added molecule's energy is a small difference between two layers, which magnifies their errors several times."}, "structure_of_one_layer": {"molecules_per_nm²": 3.69, "cell_Å": [[5.187, 5.208, 0.0], [-5.229, 5.208, 0.0], [0.0, 0.0, 42.0]], "atoms_Å": ["O -0.80 6.32 1.00 held", "O -1.10 1.44 1.01 held", "O 2.88 4.85 2.70 held", "O -2.56 7.49 2.78 held", "O -4.86 5.13 2.78 held", "W 4.05 6.33 2.66 held", "W -1.08 6.26 2.66 held", "O -2.29 4.81 2.75 held", "O 0.05 7.77 3.19 held", "W -3.74 3.76 3.41 held", "W 1.56 3.66 3.41 held", "O 0.37 5.11 3.17 held", "O 2.63 7.51 3.17 held", "O 0.11 2.53 3.24 held", "O 4.07 5.95 4.96 held", "O -1.42 6.23 4.98 held", "O 1.92 3.69 5.10 held", "O -3.69 4.07 5.10 held", "O 0.40 7.39 6.67 held", "O -2.21 2.54 6.73 held", "O 0.05 4.71 6.72 held", "W -1.01 6.20 6.66 held", "W -1.07 1.10 6.66 held", "O 0.46 2.13 6.73 held", "O 2.63 5.15 7.22 held", "W 1.60 3.62 7.29 held", "W -3.71 3.69 7.29 held", "O -0.02 9.96 7.22 held", "O -2.19 7.70 7.23 held", "O -2.53 5.11 7.28 held", "O -0.68 6.24 8.86 held", "O -0.98 1.37 8.87 held", "O 1.50 8.44 9.00", "O 1.19 3.57 9.01", "O 3.11 4.65 10.53", "O -2.55 7.25 10.64", "O -4.64 5.10 10.62", "W 4.23 6.14 10.59", "W -1.03 6.15 10.59", "O -2.04 4.59 10.58", "O 0.03 7.72 11.16", "W 1.59 8.73 11.16", "W 1.59 3.58 11.17", "O 0.54 5.13 11.12", "O 2.69 7.23 11.13", "O 0.11 2.46 11.23", "O 4.21 5.71 12.76", "O -1.39 6.03 12.75", "O 2.05 3.60 12.88", "O -3.50 3.95 12.87", "O 0.05 7.72 14.40", "O -2.53 2.05 14.44", "O 0.52 5.08 14.54", "W -0.99 6.20 14.47", "W 4.20 6.20 14.46", "O 0.14 2.46 14.38", "O 3.10 4.74 15.21", "W 1.63 3.58 15.06", "W 1.61 8.81 15.04", "O 0.47 10.30 15.03", "O -2.52 7.23 14.99", "O -2.04 4.65 15.15", "O 1.39 8.27 16.70", "O 1.11 3.44 16.73", "O -0.93 1.64 16.63", "C -1.43 1.00 17.83", "C -0.35 0.20 18.53", "C -0.87 -0.49 19.79", "C 0.23 -1.26 20.53", "H -2.26 0.35 17.50", "H -1.85 1.78 18.48", "H 0.07 -0.55 17.83", "H 0.49 0.87 18.80", "H -1.32 0.26 20.47", "H -1.69 -1.18 19.51", "H 0.72 -1.98 19.86", "H -0.16 -1.80 21.40", "H 1.01 -0.56 20.89", "O -0.54 6.40 16.68", "C -1.53 6.34 17.75", "C -1.30 5.11 18.61", "C 0.01 5.16 19.40", "C 0.26 3.88 20.20", "H -2.52 6.31 17.26", "H -1.46 7.27 18.33", "H -2.16 5.02 19.30", "H -1.33 4.23 17.95", "H 0.84 5.32 18.70", "H -0.02 6.03 20.08", "H -0.58 3.66 20.88", "H 1.17 3.96 20.81", "H 0.38 3.02 19.52", "H 0.17 7.08 16.86", "H -0.20 2.29 16.83"]}, "run_times": ["rev-vdW-DF2 relaxation of a molecule in VASP, with the learned potential PET-MAD-S choosing the steps, 2 runs (15 atoms): 256 to 331 s each on 32 vCPUs (AMD EPYC).", "single points of a molecule in VASP, in rev-vdW-DF2, optB88-vdW, BEEF-vdW (15 atoms): 272 s on 32 vCPUs (AMD EPYC).", "single points of a molecule in VASP, in r²SCAN+rVV10 (15 atoms): 201 s on 32 vCPUs (AMD EPYC).", "search over packings with the learned potential PET-MAD-S and D3, 6 runs (82 to 94 atoms): 762 to 1,169 s each on 32 vCPUs (AMD EPYC, Intel Xeon).", "rev-vdW-DF2 relaxation in VASP, with the learned potential PET-MAD-S choosing the steps, 10 runs (64 to 94 atoms): 776 to 4,479 s each on 32 vCPUs (AMD EPYC, Intel Xeon).", "single points in VASP, in rev-vdW-DF2, optB88-vdW, BEEF-vdW, 3 runs (64 to 94 atoms): 479 to 734 s each on 32 vCPUs (AMD EPYC, Intel Xeon).", "single points in VASP, in r²SCAN+rVV10, 3 runs (64 to 94 atoms): 677 to 1,112 s each on 32 vCPUs (AMD EPYC, Intel Xeon).", "single points in VASP, in rev-vdW-DF2, with spin, 2 runs (79 to 94 atoms): 450 to 462 s each on 32 vCPUs (AMD EPYC).", "search over packings with the learned potential PET-MAD-S and D3, 6 runs (73 to 79 atoms): 398 to 695 s each on 16 vCPUs (AMD EPYC)."]}